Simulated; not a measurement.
{"series": "Binding of L, with a charge of −1, to give Ga(III) with 2 × L, at a net charge of +1", "what_changes": "the ligand L", "about": "These values are gathered from the members' own records, and the series may have further members that aren't given here. A pair of members is compared in the methods that have both. The methods disagree on it if two put it in opposite orders, each by more than any stated margin, and it's otherwise too close to tell if one is within that margin. Signs are counted likewise. A percentage is null where the mean size is within the margin. Agreement between methods doesn't show that they're right.", "quantities": [{"quantity": "log₁₀ K of binding, with 12 outer waters", "methods_and_checks": ["Single points in def2-TZVPD and SMD water, with any CCSD(T) in a local approximation (DLPNO) and near its basis limit, on B3LYP-D4's structures and vibrations of the lowest forms that a learned potential proposed, at 25 °C. Any CCSD(T) has ωB97M-V's outer waters. All methods share their arrangements, which scatter by about 6 kJ/mol a solute, so small differences between members may be chance. Against 553 binding constants that were measured, or follow from measured constants, ωB97M-V's values with 12 outer waters were 2.5 powers of ten off on average (50% of their mean size), with a mean error of +1.8. The other methods' average misses were: PBE0-D3(BJ) 3.3, r²SCAN-D4 2.9, CCSD(T) 2.5 (on 131). Between like-charged cases that differ only in the ion or the ligand, the 2741 changes were off by 67% of their measured mean size, and 92% of the 1754 of a power of ten or more had the right sign. Within one oxidation state, the 2708 changes were off by 67% of their measured mean size, and 92% of the 1736 of a power of ten or more had the right sign. The check of ωB97M-V, whose marks were 2 powers of ten, 50% and 85%, was missed."], "members": [{"member": "5-aminotetrazolate, as CH₂N₅⁻", "note": "[Ga(CH₃N₅)(OH)(H₂O)₄]²⁺ + CH₂N₅⁻ ⇌ [Ga(CH₃N₅)₂(OH)₂(H₂O)₂]⁺ + H₂O. Its record lists a doubt.", "ωB97M-V": 2.9, "PBE0-D3(BJ)": 1.7, "r²SCAN-D4": 2.2}, {"member": "acetate, as C₂H₃O₂⁻", "note": "[Ga(C₂H₃O₂)(H₂O)₅]²⁺ + C₂H₃O₂⁻ ⇌ [Ga(C₂H₃O₂)₂(H₂O)₄]⁺ + H₂O. Its record lists a doubt.", "ωB97M-V": 3.5, "PBE0-D3(BJ)": 2.8, "r²SCAN-D4": 2.2, "CCSD(T)": 4.2}, {"member": "acetylacetonate, as C₅H₇O₂⁻", "note": "[Ga(C₅H₇O₂)(H₂O)₄]²⁺ + C₅H₇O₂⁻ ⇌ [Ga(C₅H₇O₂)₂(H₂O)₂]⁺ + 2 H₂O.", "ωB97M-V": 11.0, "PBE0-D3(BJ)": 11.4, "r²SCAN-D4": 10.4}, {"member": "bromide, as Br⁻", "note": "[GaBr(H₂O)₅]²⁺ + Br⁻ ⇌ [GaBr₂(H₂O)₄]⁺ + H₂O.", "ωB97M-V": -4.8, "PBE0-D3(BJ)": -3.8, "r²SCAN-D4": -5.1, "CCSD(T)": -3.5}, {"member": "chloride, as Cl⁻", "note": "[GaCl(H₂O)₅]²⁺ + Cl⁻ ⇌ [GaCl₂(H₂O)₄]⁺ + H₂O.", "ωB97M-V": 0.3, "PBE0-D3(BJ)": -0.3, "r²SCAN-D4": -0.6, "CCSD(T)": 1.3}, {"member": "fluoride, as F⁻", "note": "[GaF(H₂O)₅]²⁺ + F⁻ ⇌ [GaF₂(H₂O)₄]⁺ + H₂O.", "ωB97M-V": 1.8, "PBE0-D3(BJ)": 1.8, "r²SCAN-D4": 1.6, "CCSD(T)": 3.6}, {"member": "glycinate, as C₂H₄NO₂⁻", "note": "[Ga(C₂H₄NO₂)(H₂O)₄]²⁺ + C₂H₄NO₂⁻ ⇌ [Ga(C₂H₄NO₂)₂(H₂O)₂]⁺ + 2 H₂O.", "ωB97M-V": 9.1, "PBE0-D3(BJ)": 9.5, "r²SCAN-D4": 7.7, "CCSD(T)": 10.5}, {"member": "iodide, as I⁻", "note": "[GaI(H₂O)₅]²⁺ + I⁻ ⇌ [GaI₂(H₂O)₄]⁺ + H₂O.", "ωB97M-V": -5.2, "PBE0-D3(BJ)": -4.1, "r²SCAN-D4": -5.1, "CCSD(T)": -4.1}, {"member": "nitrate, as NO₃⁻", "note": "[Ga(NO₃)(H₂O)₅]²⁺ + NO₃⁻ ⇌ [Ga(NO₃)₂(H₂O)₄]⁺ + H₂O.", "ωB97M-V": 0.4, "PBE0-D3(BJ)": 0.6, "r²SCAN-D4": 0.9, "CCSD(T)": 1.4}, {"member": "peroxide, as HO₂⁻", "note": "[Ga(HO₂)(H₂O)₅]²⁺ + HO₂⁻ ⇌ [Ga(HO₂)₂(H₂O)₄]⁺ + H₂O.", "ωB97M-V": 6.0, "PBE0-D3(BJ)": 5.3, "r²SCAN-D4": 4.0, "CCSD(T)": 7.3}, {"member": "phosphate, as H₂PO₄⁻", "note": "[Ga(H₂PO₄)(H₂O)₅]²⁺ + H₂PO₄⁻ ⇌ [Ga(H₂PO₄)₂(H₂O)₄]⁺ + H₂O.", "ωB97M-V": -0.6, "PBE0-D3(BJ)": -0.6, "r²SCAN-D4": -1.2}, {"member": "silicate, as H₃SiO₄⁻", "note": "[Ga(H₃SiO₄)(H₂O)₅]²⁺ + H₃SiO₄⁻ ⇌ [Ga(H₃SiO₄)₂(H₂O)₄]⁺ + H₂O.", "ωB97M-V": 5.7, "PBE0-D3(BJ)": 5.0, "r²SCAN-D4": 4.2}], "agreement": {"margin": 0.5, "all methods": {"on_each_member's_sign": {"agree": 10, "disagree": 1, "too_close_to_tell": 1}, "on_each_pair's_order": {"agree": 60, "disagree": 0, "too_close_to_tell": 6}}, "PBE0-D3(BJ) against ωB97M-V": {"on_each_member's_sign": {"agree": 10, "disagree": 0, "too_close_to_tell": 2}, "on_each_pair's_order": {"agree": 61, "disagree": 0, "too_close_to_tell": 5}, "mean_difference": -0.0667, "mean_absolute_difference_as_percent_of_the_mean_size": 13.6, "mean_absolute_difference_in_changes_between_members_as_percent_of_their_mean_size": 14.5}, "r²SCAN-D4 against ωB97M-V": {"on_each_member's_sign": {"agree": 10, "disagree": 0, "too_close_to_tell": 2}, "on_each_pair's_order": {"agree": 62, "disagree": 0, "too_close_to_tell": 4}, "mean_difference": -0.742, "mean_absolute_difference_as_percent_of_the_mean_size": 19.7, "mean_absolute_difference_in_changes_between_members_as_percent_of_their_mean_size": 14.6}, "CCSD(T) against ωB97M-V": {"on_each_member's_sign": {"agree": 6, "disagree": 0, "too_close_to_tell": 2}, "on_each_pair's_order": {"agree": 26, "disagree": 0, "too_close_to_tell": 2}, "mean_difference": 1.2, "mean_absolute_difference_as_percent_of_the_mean_size": 30.9, "mean_absolute_difference_in_changes_between_members_as_percent_of_their_mean_size": 6.5}}}, {"quantity": "log₁₀ K of binding, with no outer waters", "methods_and_checks": ["Single points in def2-TZVPD and SMD water, with any CCSD(T) in a local approximation (DLPNO) and near its basis limit, on B3LYP-D4's structures and vibrations of the lowest forms that a learned potential proposed, at 25 °C. Each species' form was chosen by ωB97M-V, allowing for outer waters, and so needn't be its lowest without them, or in another method. Against 553 binding constants that were measured, or follow from measured constants, ωB97M-V's values with no outer waters were 9.3 powers of ten off on average (185% of their mean size), with a mean error of +9.3. The other methods' average misses were: PBE0-D3(BJ) 10.0, r²SCAN-D4 10.1, LC-ωPBE-D3(BJ) 10.4, CCSD(T) 9.1 (on 188). Between like-charged cases that differ only in the ion or the ligand, the 2741 changes were off by 121% of their measured mean size, and 93% of the 1754 of a power of ten or more had the right sign. Within one oxidation state, the 2708 changes were off by 120% of their measured mean size, and 93% of the 1736 of a power of ten or more had the right sign. The check of ωB97M-V, whose marks were 2 powers of ten, 50% and 85%, was missed."], "members": [{"member": "5-aminotetrazolate, as CH₂N₅⁻", "note": "[Ga(CH₃N₅)(OH)(H₂O)₄]²⁺ + CH₂N₅⁻ ⇌ [Ga(CH₃N₅)₂(OH)₂(H₂O)₂]⁺ + H₂O. Its record lists a doubt.", "ωB97M-V": 8.9, "PBE0-D3(BJ)": 10.2, "r²SCAN-D4": 10.1, "LC-ωPBE-D3(BJ)": 10.7}, {"member": "acetate, as C₂H₃O₂⁻", "note": "[Ga(C₂H₃O₂)(H₂O)₅]²⁺ + C₂H₃O₂⁻ ⇌ [Ga(C₂H₃O₂)₂(H₂O)₄]⁺ + H₂O. Its record lists a doubt.", "ωB97M-V": 11.8, "PBE0-D3(BJ)": 12.2, "r²SCAN-D4": 12.6, "LC-ωPBE-D3(BJ)": 11.7, "CCSD(T)": 12.5}, {"member": "acetylacetonate, as C₅H₇O₂⁻", "note": "[Ga(C₅H₇O₂)(H₂O)₄]²⁺ + C₅H₇O₂⁻ ⇌ [Ga(C₅H₇O₂)₂(H₂O)₂]⁺ + 2 H₂O.", "ωB97M-V": 20.6, "PBE0-D3(BJ)": 20.3, "r²SCAN-D4": 20.2, "LC-ωPBE-D3(BJ)": 21.1}, {"member": "bromide, as Br⁻", "note": "[GaBr(H₂O)₅]²⁺ + Br⁻ ⇌ [GaBr₂(H₂O)₄]⁺ + H₂O.", "ωB97M-V": 7.0, "PBE0-D3(BJ)": 8.0, "r²SCAN-D4": 7.2, "LC-ωPBE-D3(BJ)": 7.6, "CCSD(T)": 8.3}, {"member": "chloride, as Cl⁻", "note": "[GaCl(H₂O)₅]²⁺ + Cl⁻ ⇌ [GaCl₂(H₂O)₄]⁺ + H₂O.", "ωB97M-V": 11.2, "PBE0-D3(BJ)": 12.0, "r²SCAN-D4": 11.6, "LC-ωPBE-D3(BJ)": 11.9, "CCSD(T)": 12.3}, {"member": "fluoride, as F⁻", "note": "[GaF(H₂O)₅]²⁺ + F⁻ ⇌ [GaF₂(H₂O)₄]⁺ + H₂O.", "ωB97M-V": 22.8, "PBE0-D3(BJ)": 22.8, "r²SCAN-D4": 24.0, "LC-ωPBE-D3(BJ)": 21.9, "CCSD(T)": 24.6}, {"member": "glycinate, as C₂H₄NO₂⁻", "note": "[Ga(C₂H₄NO₂)(H₂O)₄]²⁺ + C₂H₄NO₂⁻ ⇌ [Ga(C₂H₄NO₂)₂(H₂O)₂]⁺ + 2 H₂O.", "ωB97M-V": 19.7, "PBE0-D3(BJ)": 20.5, "r²SCAN-D4": 19.6, "LC-ωPBE-D3(BJ)": 21.3, "CCSD(T)": 21.1}, {"member": "iodide, as I⁻", "note": "[GaI(H₂O)₅]²⁺ + I⁻ ⇌ [GaI₂(H₂O)₄]⁺ + H₂O.", "ωB97M-V": 1.8, "PBE0-D3(BJ)": 3.1, "r²SCAN-D4": 1.9, "LC-ωPBE-D3(BJ)": 2.4, "CCSD(T)": 2.9}, {"member": "nitrate, as NO₃⁻", "note": "[Ga(NO₃)(H₂O)₅]²⁺ + NO₃⁻ ⇌ [Ga(NO₃)₂(H₂O)₄]⁺ + H₂O.", "ωB97M-V": 1.7, "PBE0-D3(BJ)": 1.8, "r²SCAN-D4": 2.5, "LC-ωPBE-D3(BJ)": 1.2, "CCSD(T)": 2.6}, {"member": "peroxide, as HO₂⁻", "note": "[Ga(HO₂)(H₂O)₅]²⁺ + HO₂⁻ ⇌ [Ga(HO₂)₂(H₂O)₄]⁺ + H₂O.", "ωB97M-V": 16.9, "PBE0-D3(BJ)": 17.3, "r²SCAN-D4": 18.0, "LC-ωPBE-D3(BJ)": 16.7, "CCSD(T)": 18.2}, {"member": "phosphate, as H₂PO₄⁻", "note": "[Ga(H₂PO₄)(H₂O)₅]²⁺ + H₂PO₄⁻ ⇌ [Ga(H₂PO₄)₂(H₂O)₄]⁺ + H₂O.", "ωB97M-V": 10.6, "PBE0-D3(BJ)": 10.8, "r²SCAN-D4": 11.1, "LC-ωPBE-D3(BJ)": 10.9}, {"member": "silicate, as H₃SiO₄⁻", "note": "[Ga(H₃SiO₄)(H₂O)₅]²⁺ + H₃SiO₄⁻ ⇌ [Ga(H₃SiO₄)₂(H₂O)₄]⁺ + H₂O.", "ωB97M-V": 16.7, "PBE0-D3(BJ)": 17.2, "r²SCAN-D4": 17.2, "LC-ωPBE-D3(BJ)": 17.0}], "agreement": {"margin": 0.5, "all methods": {"on_each_member's_sign": {"agree": 12, "disagree": 0}, "on_each_pair's_order": {"agree": 60, "disagree": 1, "too_close_to_tell": 5}}, "PBE0-D3(BJ) against ωB97M-V": {"on_each_member's_sign": {"agree": 12, "disagree": 0}, "on_each_pair's_order": {"agree": 62, "disagree": 0, "too_close_to_tell": 4}, "mean_difference": 0.542, "mean_absolute_difference_as_percent_of_the_mean_size": 4.7, "mean_absolute_difference_in_changes_between_members_as_percent_of_their_mean_size": 7.3}, "r²SCAN-D4 against ωB97M-V": {"on_each_member's_sign": {"agree": 12, "disagree": 0}, "on_each_pair's_order": {"agree": 63, "disagree": 0, "too_close_to_tell": 3}, "mean_difference": 0.525, "mean_absolute_difference_as_percent_of_the_mean_size": 4.9, "mean_absolute_difference_in_changes_between_members_as_percent_of_their_mean_size": 7.4}, "LC-ωPBE-D3(BJ) against ωB97M-V": {"on_each_member's_sign": {"agree": 12, "disagree": 0}, "on_each_pair's_order": {"agree": 61, "disagree": 0, "too_close_to_tell": 5}, "mean_difference": 0.392, "mean_absolute_difference_as_percent_of_the_mean_size": 5.4, "mean_absolute_difference_in_changes_between_members_as_percent_of_their_mean_size": 10.8}, "CCSD(T) against ωB97M-V": {"on_each_member's_sign": {"agree": 8, "disagree": 0}, "on_each_pair's_order": {"agree": 26, "disagree": 0, "too_close_to_tell": 2}, "mean_difference": 1.2, "mean_absolute_difference_as_percent_of_the_mean_size": 10.3, "mean_absolute_difference_in_changes_between_members_as_percent_of_their_mean_size": 4.1}}}, {"quantity": "the product's shortest bond from the centre to that ligand, in Å", "methods_and_checks": ["B3LYP-D4 in C-PCM water, with no outer waters. Each species' form was chosen by ωB97M-V, allowing for outer waters, and so needn't be its lowest without them, or in another method."], "members": [{"member": "5-aminotetrazolate, as CH₂N₅⁻", "note": "In [Ga(CH₃N₅)₂(OH)₂(H₂O)₂]⁺.", "B3LYP-D4": 2.082}, {"member": "acetate, as C₂H₃O₂⁻", "note": "In [Ga(C₂H₃O₂)₂(H₂O)₄]⁺.", "B3LYP-D4": 1.941}, {"member": "acetylacetonate, as C₅H₇O₂⁻", "note": "In [Ga(C₅H₇O₂)₂(H₂O)₂]⁺.", "B3LYP-D4": 1.936}, {"member": "bromide, as Br⁻", "note": "In [GaBr₂(H₂O)₄]⁺.", "B3LYP-D4": 2.43}, {"member": "chloride, as Cl⁻", "note": "In [GaCl₂(H₂O)₄]⁺.", "B3LYP-D4": 2.271}, {"member": "fluoride, as F⁻", "note": "In [GaF₂(H₂O)₄]⁺.", "B3LYP-D4": 1.836}, {"member": "glycinate, as C₂H₄NO₂⁻", "note": "In [Ga(C₂H₄NO₂)₂(H₂O)₂]⁺.", "B3LYP-D4": 1.953}, {"member": "iodide, as I⁻", "note": "In [GaI₂(H₂O)₄]⁺.", "B3LYP-D4": 2.656}, {"member": "nitrate, as NO₃⁻", "note": "In [Ga(NO₃)₂(H₂O)₄]⁺.", "B3LYP-D4": 2.0}, {"member": "peroxide, as HO₂⁻", "note": "In [Ga(HO₂)₂(H₂O)₄]⁺.", "B3LYP-D4": 1.915}, {"member": "phosphate, as H₂PO₄⁻", "note": "In [Ga(H₂PO₄)₂(H₂O)₄]⁺.", "B3LYP-D4": 1.94}, {"member": "silicate, as H₃SiO₄⁻", "note": "In [Ga(H₃SiO₄)₂(H₂O)₄]⁺.", "B3LYP-D4": 1.882}]}]}